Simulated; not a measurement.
{"formula": "Ag3PO4", "space_group": "P-43n", "property": "barrier to an ion's migration", "of": {"ion": "Ag", "charge": 1, "mechanism": "vacancy", "path": "the easiest that leads in all three directions"}, "method": {"name": "r²SCAN in a supercell, on paths from nudged elastic bands in the learned potential PET-MAD", "program": "The DFT code, with UPET 0.3.1 and ASE 3.30 for the paths", "known_error": "For vacancies of singly charged cations in eleven crystals in our tests, plain r²SCAN missed measured barriers by 0.1 eV on average, and at worst by 0.3 eV."}, "notes": ["The barrier is the least energy, above the lowest form of one isolated vacancy, at which the hops that were found join into one network in three directions. The energy to make the vacancy, its binding to other defects, and zero-point motion are left out.", "The supercell has 64 atoms and repeats every 10.4 Å, with the crystal's lattice held. The vacancy is made by removing Ag⁺, against a uniform background charge, so no polaron goes with it.", "The potential's own figures, the hops' lengths and the size corrections come from structures that the learned potential PET-MAD relaxed and DFT didn't. The potential was trained on r²SCAN, and has no notion of charge.", "Each energy has its own size correction, for the strain between the defect and its periodic copies, which the potential finds in a cell of 256 atoms.", "The search follows a limited number of forms and hops, and can miss a lower path.", "Fixed settings of the search for hops, unless a run says otherwise: BFGS relaxes the defect's forms to 0.015 eV/Å or for 150 steps, whichever comes first. Each hop is first relaxed halfway along, in up to 5 of the roomiest ways past the atoms in between. Only hops that may bear on a barrier, and a few more, get a band, by one of those ways. Another way gets one only if its middle lies below that band's top, so a lower way can be missed. A band starts with 5 to 9 images between its ends, and has springs of 1 eV/Å² and the improved tangent. FIRE moves it to 0.3 eV/Å or for 25 steps, and then, with its top image climbing and looser limits for the others, to 0.04 eV/Å or for 80 steps. A band that passes a resting place is split there. A top image that hasn't settled is then moved on its own, by BFGS. A hop is given up if its ends relax to other places, if over 0.12 eV/Å is left on its top image, or if an atom jumps over 2.2 Å between images. In a larger cell BFGS relaxes each form and saddle to 0.01 eV/Å or for 110 steps, with a saddle kept from moving along its unstable mode, or along its band if none is found. It counts as lost there if its fastest atom's distance to one of its 4 nearest neighbours changes by over 0.3 Å. Any band still running 120 minutes into the search is stopped, and so is any relaxation at 180 minutes.", "Fixed settings of the denser bands in PET-MAD: up to 12 hops that still have no saddle, and may decide the easiest path or the barrier that was asked for, get such bands from two starts, and keep the lower. Those have 7 to 35 images between their ends, whatever number the run has set, and springs of 5 eV/Å². FIRE moves them whole for up to 250 steps, and only then do their top images climb, by BFGS. They are given up 220 minutes into the search, and in this potential the search's other two limits on time are 180 minutes longer than usual.", "Fixed settings of DFT's correction of a hop: it takes up to 10 quasi-Newton steps, which start from the potential's force constants and move no atom over 0.2 Å. They end once the next is predicted to change the energy by under 0.02 eV, or 0.06 after the last that is allowed, and that change is added. A saddle whose first forces reach 0.15 eV/Å (rms) is also tested by a step off it, if any step is left.", "The remaining notes are on the crystal's structure and ground state.", "A real form can lie above another if it is made at high pressure or temperature. DFT can also misrank two forms, as r²SCAN puts rutile above anatase, and hcp Co above bcc.", "r²SCAN puts Cu's and Ag's filled d levels too high, so such a compound's gap is typically 0.8 to 1.5 eV too narrow, and can close."], "caution": "Some of these results are doubtful; see the notes after them.", "values": {"barrier_in_all_three_directions_eV": 0.31, "hops_calculated_in_DFT": [{"between": "the split vacancy and the split vacancy", "atoms_move_in_step": false, "atoms_move_by_Å": [3.69, 2.05, 2.05], "saddle_above_the_lowest_form_eV": 0.31}, {"between": "the split vacancy and the split vacancy", "atoms_move_in_step": false, "atoms_move_by_Å": [3.69, 2.05, 0.96], "saddle_above_the_lowest_form_eV": 0.31}, {"between": "the split vacancy and the plain vacancy", "atoms_move_in_step": false, "atoms_move_by_Å": [3.69, 2.05], "saddle_above_the_lowest_form_eV": 0.31}, {"between": "the split vacancy and the split vacancy", "atoms_move_in_step": false, "atoms_move_by_Å": [3.69, 0.96, 0.96], "saddle_above_the_lowest_form_eV": 0.31}, {"between": "the split vacancy and the split vacancy", "atoms_move_in_step": false, "atoms_move_by_Å": [3.69, 2.05, 0.96], "saddle_above_the_lowest_form_eV": 0.31}, {"between": "the split vacancy and the plain vacancy", "atoms_move_in_step": false, "atoms_move_by_Å": [3.69, 0.96], "saddle_above_the_lowest_form_eV": 0.31}], "energy_above_the_lowest_form_eV": {"the split vacancy": 0.0, "the plain vacancy": 0.01}, "neighbours_of_the_ion_that_moves_farthest": {"at_the_limiting_saddle": "4 O at 2.26 to 2.60 Å, 2 more O at 2.99 to 3.21 Å and 4 P at 3.22 to 3.73 Å", "nearest_other_atom_there": "Ag at 2.82 Å", "nearest_O_there_had_they_not_moved": "2.10 to 2.75 Å", "nearest_O_when_it_is_on_its_lattice_site": "4 at 2.38 Å"}, "size_correction_in_the_barrier_eV": 0.01, "by_the_learned_potential_alone": {"barrier_in_all_three_directions_eV": 0.29, "energies_along_the_limiting_hop_without_size_correction_eV": [0.0, 0.08, 0.13, 0.17, 0.25, 0.28, 0.12, 0.08, 0.0], "limiting_hop_bows_by_Å": 0.5}}, "structure": {"cell": {"a": 6.019}, "sites": [["Ag", "6c", 0.25, 0.5, 0], ["P", "2a", 0, 0, 0], ["O", "8e", 0.1488, 0.1488, 0.1488]], "relaxed_in": "r²SCAN", "starting_structure": "a measured one from the Crystallography Open Database"}, "ground_state": {"method": "r²SCAN", "program": "dft", "energy_above_hull_meV_per_atom": 12, "magnetic_order": "none"}, "notes_on_the_results": {"notes": ["In PET-MAD the perfect supercell is slightly unstable: relaxed from small random shifts, its atoms end up to 0.39 Å from their sites, and its energy falls by 4.6 meV per atom, or 0.29 eV in all. The hops are those of the distorted supercell, with one of each kind standing for the rest.", "As the potential relaxes it, without DFT, the vacancy is split, with one Ag between two empty sites that lie 3.01 Å apart (that Ag has 4 O at 2.26 to 2.57 Å, 1 more O at 2.88 Å and 4 P at 3.14 to 3.64 Å). It is 0.01 eV higher on a single site.", "The path also needs 1 other kind of hop, with a lower saddle, which this calculation left to the potential.", "On the potential's vacancy and saddle, r²SCAN found forces of 0.07 eV/Å (rms). Relaxing them in r²SCAN moved atoms by up to 0.12 Å. That took 1 step for the vacancy and 1 step for the saddle.", "Of 23 candidate hops, the potential has a finished band for 18. The search dropped 5 of the 23 beforehand, for lying over about 5 eV halfway or for sliding to another resting place. With no correction for the cell's size, it has the limiting hop's top at 0.28 eV. The lowest hops that this calculation left to the potential are one from the split vacancy to the plain vacancy, of 0.96 Å, with its top at 0.01 eV; one from the split vacancy to the split vacancy, of 1.09 Å, at 0.07 eV; one from the split vacancy to the split vacancy, in which 3 atoms move together, by 3.69, 0.96 and 0.96 Å, at 0.27 eV.", "The easiest path, which crosses the crystal along ⟨100⟩, or along a like direction in a separate row, takes 0.08 eV, by a calculation that rests partly on structures which only the potential relaxed.", "In the supercell the potential has 0.07 eV for the saddle that limits its own easiest path, and on the same structures, with no atom moved, a second potential, PET-OMat, has 0.07 eV.", "The remaining notes are on the crystal's structure and ground state.", "The crystal lies 12 meV per atom above another structure of this formula, one built by analogy with a form of Ag₃VO₄, in space group C2/c."]}, "run_times": {"this_property": ["The learned potential PET-MAD, relaxations and nudged elastic bands for a vacancy's hops, then single points of the smaller cell in PET-OMat (63 atoms, at least 18 paths, minima and saddles relaxed again with 255 atoms): 17 min on 16 vCPUs (AMD EPYC).", "The learned potential PET-MAD, finite-difference Hessian to precondition DFT's steps, 8 runs (63 atoms): 41 to 77 s each on 4 vCPUs (AMD EPYC), summing to 7.3 min.", "r²SCAN single point, 16 runs (63 atoms, 2×2×2 k-mesh, charged cell): 15 to 20 s each on 16 vCPUs (AMD EPYC), summing to 4.5 min.", "Together these used 6.2 vCPU-hours."]}}